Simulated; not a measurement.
{"formula": "LaOF", "space_group": "R-3m", "property": "point defect", "of": {"defect": "interstitial H"}, "method": {"name": "HSE06 supercell at one k-point, with the atoms held where r²SCAN left them after a search in PBEsol, and corrected for its size", "program": "VASP 6.6.1, with our DFT code for the band gap and the permittivities, and pydefect 0.10.1 for the correction", "known_error": "Hydrogen's levels were 0.09 eV from measured ones on average in eight semiconductors, though in wide gaps it came out deep where a shallow state is also seen."}, "notes": ["Charges from +1 to −1 were calculated, in a supercell of 66 atoms whose images lie 10.7 Å apart. There, at one mean-value k-point, away from Γ, VASP relaxed eleven defect structures with PBEsol, and then, with r²SCAN, the best at each charge that the defect held. A relaxation stops, often at its first step in the second functional, once it is predicted to gain under 4 meV more in the first or 8 meV in the second, and that gain is counted. One that runs out of steps may have up to 50 meV left. The size correction (after Kumagai and Oba) uses a static permittivity of 12.7 to 14.7 by axis.", "Only its likeliest places were calculated, so a lower one may have been missed. Only the nearest neighbours are listed, so longer bonds may be left out.", "The remaining notes are on the crystal's structure and ground state.", "The gap in r²SCAN is typically 20 to 30% too narrow, by our tests."], "caution": "Some of these results are doubtful; see the notes after them.", "structure": {"cell": {"a": 4.049, "c": 20.224}, "sites": [["La", "6c", 0, 0, 0.2419], ["O", "6c", 0, 0, 0.1228], ["F", "6c", 0, 0, 0.3706]], "relaxed_in": "r²SCAN", "starting_structure": "a calculated one from the Materials Project"}, "values": {"host_band_gap_eV": 5.85, "stable_charges": [1, -1], "transition_levels": [{"charges": "+1/-1", "above_valence_band_eV": 3.43, "below_conduction_band_eV": 2.42}]}, "ground_state": {"method": "r²SCAN", "program": "our DFT code", "energy_above_hull_meV_per_atom": 0, "magnetic_order": "none"}, "notes_on_the_results": {"notes": ["VASP then ran HSE06 on three of the defect's structures and on the perfect cell, with the atoms held. Those are the states that were stable in r²SCAN or might become so, and the hybrid hasn't tested any other charge. The valence-band top is the perfect cell's highest level, moved by r²SCAN's step from its k-point to the true top, and the gap of 5.9 eV is HSE06's by our DFT code.", "As the Fermi level rises through the gap, the defect's charge goes from +1 to −1. (+1/−1) lies 3.43 eV above the valence-band top and 2.42 eV below the conduction-band bottom. It takes more than one electron at once (negative U), and there the charge 0 lies 1.39 eV higher.", "Counting from the valence-band top, the study from r²SCAN's energies, in the same gap, has (+1/−1) at 3.32 eV.", "At a charge of +1, it has 1 O at 0.97 Å. At a charge of −1, it has 6 O at 2.60 Å, 2 F at 2.69 Å and 6 La at 2.70 Å.", "Much of the conduction-band bottom lies on La, whose 4f levels r²SCAN misplaces, so the defect's levels are less sure than usual.", "HSE06 often makes so wide a gap too narrow, by a few tenths of an eV or, in the widest, by over 2 eV, so levels may lie further from one edge or both than is given, and one just inside the true gap may be missed."]}, "run_times": {"this_property": ["Our DFT code, r²SCAN single point (6 atoms, 108 k-points): 5 s on 4 vCPUs (AMD EPYC).", "Our DFT code, HSE06 single point with band energies (6 atoms, 64 k-points, bands at 1 k-point): 16 s on 16 vCPUs (AMD EPYC).", "Our DFT code, r²SCAN single point with band energies (6 atoms, 196 k-points, bands at 4 k-points): 5 s on 4 vCPUs (AMD EPYC).", "Our DFT code, r²SCAN DFPT Γ-point phonons, permittivity and Born charges with their ground state (6 atoms, 108 k-points, further k-points of its own for the field's response): 23 s on 4 vCPUs (AMD EPYC).", "pydefect, finite-size charge corrections, 13 runs: 2 to 3 s each on 4 vCPUs, summing to 30 s.", "Its runs, timed or not, include those on the perfect crystal, and the semilocal search for the defect's structures."]}}